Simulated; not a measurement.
{"formula": "Y2FeCrO6", "space_group": "P2_1/c", "property": "surface energy and band edges", "of": {"face": "(1 0 -1)", "termination": "2 O, with O at 0.43 Å beneath it as cut"}, "method": {"name": "r²SCAN+U (U = 2.5 eV on Fe and 1 eV on Cr) on a slab, with HSE06 for the band edges that are marked so", "program": "dft", "known_error": "Magnets with a gap are untested, and on ten faces of other crystals ionisation energies were on average 0.8 eV too low in r²SCAN and 0.4 eV off in HSE06, and up to 1.7 and 1.1 too low. No slab in those tests had a U."}, "notes": ["The slab was started in the crystal's magnetic order, and no other was tried at the face.", "The moments are sizes, for each element's outermost atoms, however deep those lie. Each is within a sphere whose radius is about 0.4 of its atom's shortest bond, so a change in that bond at the face changes the value by that alone.", "The cut breaks 14.2 Y–O (2.23 to 2.49 Å), 4.7 Cr–O (1.98 Å) and 4.7 Fe–O (2.02 Å) bonds per nm², for the two new faces together.", "With a U, the d or f electrons at a face may have several states, and no other was sought.", "The slab is bare and stoichiometric. A learned potential (PET-OMat) chose its cut and starting positions, from which r²SCAN+U relaxed it, with its middle held. A reconstruction may have been missed.", "The remaining notes are on the crystal's structure and ground state.", "In our tests on oxides, the gap in r²SCAN with a U missed measured ones by 0.5 eV on average, and was about as often too wide as too narrow.", "r²SCAN+U can choose the wrong magnetic order, or give one to a crystal that really has none."], "values": {"surface_energy_J_per_m2": 1.64, "ionisation_energy_eV": 5.22, "electron_affinity_eV": 3.29, "ionisation_energy_hse06_eV": 6.03, "electron_affinity_hse06_eV": 2.94, "gap_at_face_eV": 1.94, "tensile_surface_stress_averaged_over_directions_N_per_m": 1.9, "outer_atoms_move_out_from_slab_middle_A": {"O": -0.19}, "moment_within_spheres_of_topmost_atoms_μB": {"Cr": 2.25, "Fe": 3.8}, "their_moment_within_spheres_in_the_crystal_μB": {"Cr": 2.33, "Fe": 3.97}}, "structure": {"cell": {"a": 5.266, "b": 5.569, "c": 9.229, "beta": 124.71}, "sites": [["Y", "4e", 0.2683, 0.0682, 0.7498], ["Fe", "2a", 0, 0, 0], ["Cr", "2d", 0.5, 0, 0.5], ["O", "4e", 0.1419, 0.0392, 0.2523], ["O", "4e", 0.2513, 0.6948, 0.0563], ["O", "4e", 0.3671, 0.1991, 0.057]], "relaxed_in": "r²SCAN+U (U = 2.5 eV on Fe and 1 eV on Cr)", "starting_structure": "a calculated one from the Materials Project", "slab": {"atoms": 60, "thickness_A": 15.8, "surface_cell": {"a": 5.57, "b": 7.59, "gamma": 90.0}}}, "ground_state": {"method": "r²SCAN+U", "program": "dft", "energy_above_hull_meV_per_atom": 6, "magnetic_order": "ferrimagnetic"}, "notes_on_the_results": {"notes": ["Another cut of this face gives 1.67 J/m²."]}, "run_times": {"this_property": ["The learned potential PET-OMat, first guess at the structure, which DFT may not use (20 atoms): 11 s on 4 vCPUs (AMD EPYC).", "The learned potential PET-OMat, screening and relaxations of candidate slabs, 5 runs: from 76 s (at most 96 atoms, 1 face) to 5.0 min (at most 96 atoms, 14 faces) on 16 vCPUs, summing to 12 min.", "r²SCAN+U relaxation in a fixed cell (80 atoms, 6 k-points, spin-polarised, cell with vacuum, 6 steps): 7 s on one H100 GPU.", "r²SCAN+U relaxation in a fixed cell, 6 runs (spin-polarised, cell with vacuum): from 45 s (60 atoms, 9 k-points, 6 steps) to 2.9 min (120 atoms, 6 k-points, 5 steps) on 16 vCPUs (AMD EPYC), summing to 7.5 min.", "r²SCAN+U relaxation in a fixed cell (40 atoms, 12 k-points, spin-polarised, cell with vacuum, 5 steps): 5.6 min on 4 vCPUs (Intel Xeon Platinum 8375C).", "r²SCAN+U single point, 5 runs (spin-polarised): from 17 s (20 atoms, 60 k-points) to 5.5 min (80 atoms, 6 k-points, cell with vacuum) on 4 vCPUs, summing to 11 min.", "r²SCAN+U single point, 14 runs (spin-polarised): from 14 s (20 atoms, 4×4×4 k-mesh) to 15 min (60 atoms, 110 k-points, cell with vacuum) on 16 vCPUs (AMD EPYC), summing to 25 min.", "r²SCAN+U single point with band energies, 4 runs (spin-polarised, cell with vacuum): from 92 s (60 atoms, 12 k-points, bands at 22 k-points) to 4.0 min (120 atoms, 6 k-points, bands at 17 k-points) on 16 vCPUs (AMD EPYC), summing to 10 min.", "r²SCAN+U single point with band energies (20 atoms, 36 k-points, bands at 1 k-point, spin-polarised): 13 s on 4 vCPUs (AMD EPYC).", "HSE06 single point with band energies (20 atoms, 36 k-points, bands at 5 k-points, spin-polarised): 44 s on 16 vCPUs (AMD EPYC).", "HSE06 single point, 4 runs (spin-polarised, cell with vacuum): from 2.0 min (40 atoms, 6 k-points) to 4.7 min (80 atoms, 4 k-points) on 16 vCPUs (AMD EPYC), summing to 11 min.", "Together these used 19 vCPU-hours and 7 s of an H100.", "These runs were for 5 cuts of its faces together."]}}